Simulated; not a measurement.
{"formula": "ScFe2RuC", "space_group": "P4/mmm", "property": "Mössbauer parameters", "of": {"nucleus": "99Ru"}, "method": {"name": "r²SCAN", "program": "dft", "known_error": "In our tests its isomer shifts missed 11 measured ones by 0.06 mm/s on average, of a range of 1.9."}, "notes": ["The parameters are for atoms at rest. Velocities are for the γ ray of 89.4 keV. The coupling is eQVzz, for the excited level's tabulated quadrupole moment Q of +231 mb (Stone, IAEA, INDC(NDS)-0833, 2021).", "The hyperfine field rests on the calculated magnetic order, leaves out its orbital and dipolar parts, which can be as large, and isn't given as a value. In our tests on two oxides, with parallel spins, it was 0.9 and 2.9 times the measured one.", "The isomer shift is against Ru metal, from the density at the nucleus by a straight line that is fitted to the measured shifts of 11 sites. Four of those are complex ions, which we calculated in salts of our own choice. We haven't compared this nucleus's calculated couplings with measured ones.", "The gradients are those of the magnetic state, whose order, uneven filling of the orbitals or slight distortion can give a site a gradient or an asymmetry that the structure's symmetry forbids.", "The remaining notes are on the crystal's structure and ground state.", "r²SCAN puts the magnetic metals Cr, Fe and Co too low in energy beside many of their compounds, so one that has been made can seem unstable, most of all where that element is among its competing phases.", "r²SCAN can give a metal moments that are too large, or that the real one lacks, and can choose the wrong order."], "values": {"sites": {"Ru": {"isomer_shift_mm_per_s": -0.13, "quadrupole_coupling_mm_per_s": -0.82, "Vzz_1e21_V_per_m2": -10.6, "asymmetry": 0, "Vzz_axis": "along c (towards a neighbouring C)", "contact_hyperfine_field_T": null}}}, "structure": {"cell": {"a": 3.914, "c": 4.056}, "sites": [["Sc", "1a", 0, 0, 0], ["Fe", "2e", 0, 0.5, 0.5], ["Ru", "1c", 0.5, 0.5, 0], ["C", "1d", 0.5, 0.5, 0.5]], "relaxed_in": "r²SCAN", "starting_structure": "a calculated one from the Alexandria database"}, "ground_state": {"method": "r²SCAN", "program": "dft", "energy_above_hull_meV_per_atom": 145, "magnetic_order": "antiferromagnetic"}, "notes_on_the_results": {"notes": ["At Ru the calculation gives a contact hyperfine field of zero.", "By Löwdin's projections, Ru's d orbitals hold 7.39 electrons, and dxy + dx²−y² − (dxz + dyz)/2 − dz² is +0.53, with z along the axis of Vzz. These counts move charge from anions to cations, so they compare only between sites with like neighbours, and to about 0.03 electron. A positive imbalance makes Vzz more positive, but uneven p orbitals, which aren't counted, often outweigh it."]}, "run_times": {"this_property": ["r²SCAN single point with electric field gradients, 2 runs (10 atoms, spin-polarised): 20 s (1,440 k-points) and 28 s (3,150 k-points) on 16 vCPUs (AMD EPYC).", "r²SCAN single point (10 atoms, 726 k-points, spin-polarised): 41 s on 4 vCPUs (AMD EPYC).", "Together these used 16 vCPU-minutes."]}}